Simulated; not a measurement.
{"formula": "AgAuS", "space_group": "P2_1/m", "property": "Seebeck coefficient against doping and temperature", "of": {"carriers": "holes"}, "method": {"name": "Boltzmann equation at a constant relaxation time, on HSE06's bands with spin–orbit coupling, as our own script fitted them to its levels and r²SCAN's", "program": "The DFT code and BoltzTraP2 26.3.1", "known_error": "In our tests on 16 doped crystals with gaps under 1 eV in r²SCAN, it missed 66 measured coefficients by 20 μV/K in the median, and nine in ten by under 70."}, "notes": ["BoltzTraP2 interpolated the bands from 387 k-points that symmetry leaves distinct, and misses further points near the edges by about 1 meV.", "Each mass is that of one parabolic band with as many holes and the same conductivity or Seebeck coefficient. Those are of the holes alone, and count the undoped crystal's own among them.", "The values without an axis are for grains of all orientations side by side. In so low a symmetry the axes are the conductivity's principal ones, which are found anew at each doping and temperature.", "While one sign of carrier conducts, the coefficient depends on how the relaxation time changes with energy, and not on its length. The second set of values has scattering in proportion to the density of states, which in doped crystals missed measurements by more, nearly always falling short, and sometimes had the wrong sign.", "The highest power factor is sought among the dopings of 10¹⁷ to 10²¹ per cm³ that give the coefficient the carriers' own sign, and leave the Fermi level within 0.5 eV of the gap.", "Doping only moves the Fermi level in the static crystal's bands, which is crude at 10²¹ per cm³. Phonon drag and polarons are left out, and whether the crystal can be so doped or so heated isn't calculated.", "The remaining notes are on the crystal's structure and ground state.", "r²SCAN+rVV10 puts Cu's and Ag's filled d levels too high, so such a compound's gap is typically 0.6 to 1.1 eV too narrow, and can close.", "With spin–orbit coupling a gap in r²SCAN+rVV10 is usually too narrow, so it needn't be nearer the real one than the gap without."], "caution": "Some of these results are doubtful; see the notes after them.", "structure": {"cell": {"a": 4.086, "b": 5.931, "c": 5.744, "beta": 70.55}, "sites": [["Ag", "2a", 0, 0, 0], ["Au", "2c", 0, 0, 0.5], ["S", "2e", 0.3313, 0.25, 0.1965]], "relaxed_in": "r²SCAN+rVV10", "starting_structure": "a calculated one, made by putting other elements into a structure from the Materials Project or the Crystallography Open Database and relaxing it with the learned potential PET-OMat"}, "values": {"net_doping_per_cm3": [1e+18, 1e+19, 1e+20, 1e+21], "seebeck_coefficient_microvolt_per_K": {"300 K": [442, 252, 99, 28], "600 K": [546, 350, 170, 59], "900 K": [402, 408, 223, 89]}, "seebeck_coefficient_with_scattering_by_density_of_states_microvolt_per_K": {"300 K": [357, 177, 57, 2], "600 K": [468, 278, 111, 10], "900 K": [-75, 322, 154, 25]}, "seebeck_coefficient_by_axis_microvolt_per_K": {"best conducting": {"300 K": [418, 230, 85, 30], "600 K": [523, 328, 152, 62], "900 K": [370, 387, 205, 92]}, "second": {"300 K": [487, 290, 114, 25], "600 K": [573, 376, 187, 52], "900 K": [382, 428, 239, 77]}, "third": {"300 K": [455, 264, 104, 29], "600 K": [556, 360, 177, 64], "900 K": [516, 418, 230, 98]}}, "conductivity_over_relaxation_time_1e18_per_ohm_m_s": {"300 K": [0.082, 0.79, 6.9, 45], "600 K": [0.069, 0.68, 6.3, 44], "900 K": [0.078, 0.61, 5.7, 42]}, "conductivity_over_relaxation_time_by_axis_1e18_per_ohm_m_s": {"best conducting": {"300 K": [0.14, 1.3, 9.4, 60], "600 K": [0.099, 0.96, 8.1, 58], "900 K": [0.1, 0.77, 7.0, 56]}, "second": {"300 K": [0.061, 0.64, 7.2, 47], "600 K": [0.069, 0.69, 7.0, 46], "900 K": [0.09, 0.67, 6.7, 44]}, "third": {"300 K": [0.043, 0.43, 4.0, 28], "600 K": [0.04, 0.4, 3.8, 28], "900 K": [0.044, 0.37, 3.5, 27]}}, "undoped_seebeck_coefficient_microvolt_per_K": {"600 K": -242, "900 K": -173}, "undoped_seebeck_coefficient_with_scattering_by_density_of_states_microvolt_per_K": {"600 K": -591, "900 K": -417}, "undoped_seebeck_coefficient_by_axis_microvolt_per_K": {"best conducting": {"600 K": -269, "900 K": -214}, "second": {"600 K": -333, "900 K": -222}, "third": {"600 K": 230, "900 K": 182}}, "undoped_conductivity_over_relaxation_time_1e18_per_ohm_m_s": {"600 K": 0.003, "900 K": 0.062}, "undoped_conductivity_over_relaxation_time_by_axis_1e18_per_ohm_m_s": {"best conducting": {"600 K": 0.0045, "900 K": 0.087}, "second": {"600 K": 0.0037, "900 K": 0.079}, "third": {"600 K": 0.00098, "900 K": 0.021}}, "undoped_carriers_of_each_sign_per_cm3": {"600 K": 1.4e+16, "900 K": 3.1e+17}, "fermi_level_below_the_valence_band_top_eV": {"300 K": [-0.06, 0.0, 0.1, 0.38], "600 K": [-0.19, -0.07, 0.07, 0.36], "900 K": [-0.34, -0.17, 0.03, 0.35]}, "conductivity_mass_in_electron_masses": {"300 K": [0.35, 0.36, 0.41, 0.63], "600 K": [0.41, 0.41, 0.45, 0.64], "900 K": [0.46, 0.47, 0.49, 0.66]}, "seebeck_mass_in_electron_masses": {"300 K": [0.67, 0.69, 0.77, 0.94], "600 K": [0.75, 0.76, 0.79, 0.99], "900 K": [0.81, 0.82, 0.84, 1.0]}, "highest_power_factor_over_relaxation_time_1e10_W_per_m_K2_s": {"300 K": 7.0, "600 K": 19, "900 K": 34}, "doping_at_that_power_factor_per_cm3": {"300 K": 5e+19, "600 K": 2e+20, "900 K": 4e+20}, "seebeck_coefficient_at_that_power_factor_microvolt_per_K": {"300 K": 134, "600 K": 140, "900 K": 128}, "gap_of_these_bands_eV": 0.75}, "ground_state": {"method": "r²SCAN+rVV10", "program": "dft", "energy_above_hull_meV_per_atom": 69, "magnetic_order": "none"}, "notes_on_the_results": {"notes": ["The bands are r²SCAN's, corrected by a fit to HSE06's own levels at 52 k-points. Near the edges the fit misses a point that is left out of it by about 3 meV, on average.", "The bands have a gap of 0.75 eV, against a gap of 0.36 eV in r²SCAN with spin–orbit coupling. HSE06 was made self-consistent on a thin k-mesh, which can widen a narrow gap by about 0.05 eV.", "Within 0.3 eV of their top, the valence bands have maxima at Γ (one valley) and at the zone-boundary point k = (0.5, 0, 0) (one valley, 0.02 eV lower). Here k is in the reciprocal axes of the conventional cell. Valleys with a barrier of under 15 meV between them count as one.", "The undoped crystal's own electrons and holes change the coefficient by 10 μV/K or more up to 10¹⁸ per cm³ at 900 K, and the second set's often at heavier doping and lower temperature too. Those values hang on the gap, and on giving electrons and holes the same relaxation time.", "The undoped values hang on the gap, and the coefficient above all on the assumption that electrons and holes have the same relaxation time. At 600 K they hold only for a perfect crystal, since a real one's defects can outnumber so few carriers. At 300 K the gap is too wide for the sums to give them.", "The remaining notes are on the crystal's structure and ground state.", "The crystal's relaxation moved far from the starting structure.", "The crystal's strongest bonds, judged by their lengths, formed layers before its relaxation, and now form a three-dimensional network.", "The crystal lies 69 meV per atom above another structure of this formula, one from our own calculations in space group Cc."]}, "run_times": {"this_property": ["r²SCAN single point, 2 runs (6 atoms): 7 s (72 k-points) and 12 s (280 k-points) on 4 vCPUs (AMD EPYC).", "r²SCAN single point with band energies (6 atoms, 162 k-points, bands at 273 k-points): 11 s on 16 vCPUs (AMD EPYC).", "r²SCAN single point with band energies (6 atoms, 162 k-points, bands at 5 k-points): 9 s on 4 vCPUs (AMD EPYC).", "r²SCAN+SOC single point with band energies, 7 runs (6 atoms, 144 k-points): from 7 s (bands at 23 k-points) to 27 s (bands at 90 k-points) on 16 vCPUs (Intel Xeon), summing to 98 s.", "Gaussian-process model of a hybrid's correction to the bands, 3 runs: 1 to 2 s each on 4 vCPUs (Intel Xeon), summing to 5 s.", "HSE06+SOC single point with band energies, 2 runs (6 atoms, 36 k-points, light settings): 58 s (bands at 17 k-points) and 77 s (bands at 21 k-points) on 16 vCPUs (Intel Xeon).", "BoltzTraP2, band interpolation and Boltzmann transport (6 atoms, 3 bands, 387 irreducible k-points): 23 s on 4 vCPUs (Intel Xeon).", "BoltzTraP2, band interpolation and search for valleys (6 atoms, 3 bands, 387 irreducible k-points): 18 s on 4 vCPUs (Intel Xeon).", "Together these used 70 vCPU-minutes."]}}